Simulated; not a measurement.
{"formula": "CsHf2(PO4)3", "space_group": "R-3c", "property": "elastic stiffness", "method": {"name": "r²SCAN, from the stresses under strains of about 1% with the atoms relaxed, at 0 K", "program": "dft", "known_error": "In our tests of r²SCAN on semiconductors and insulators without moments, the bulk modulus was typically 6% from the measured one (167 crystals), and the shear modulus 4%, mostly too high (57)."}, "notes": ["The constants are the independent ones, in Voigt's notation, with x along a and y in the plane of a and b.", "The first three moduli are a polycrystal's, as Hill's means of Reuss's and Voigt's bounds, and they give the sound speeds and the Debye temperature. The hydrostatic bulk modulus is a single crystal's, in the limit of zero pressure. The minimum conductivity is Cahill's estimate of what vibrations alone would carry in the same solid fully disordered, at high temperature, and isn't the crystal's.", "An elastically stable crystal can still have unstable vibrations.", "The values leave out spin–orbit coupling.", "The remaining notes are on the crystal's structure and ground state.", "The gap in r²SCAN is typically 20 to 30% too narrow, by our tests."], "structure": {"cell": {"a": 8.573, "c": 24.964}, "sites": [["Cs", "6b", 0, 0, 0], ["Hf", "12c", 0, 0, 0.1532], ["P", "18e", 0.2823, 0, 0.25], ["O", "36f", 0.0261, 0.2044, 0.8963], ["O", "36f", 0.0682, 0.2177, 0.203]], "relaxed_in": "r²SCAN", "starting_structure": "a calculated one from the Materials Cloud three-dimensional crystals database, as copied in the data set Massive Atomic Diversity"}, "values": {"bulk_modulus_GPa": 119, "shear_modulus_GPa": 57.8, "young_modulus_GPa": 149, "poisson_ratio": 0.29, "elastically_stable": true, "elastic_constants_GPa": {"C11": 158, "C12": 70.9, "C13": 107, "C33": 233, "C44": 92.3, "C14": -13.5}, "density_g_per_cm3": 4.86, "hydrostatic_bulk_modulus_GPa": 114, "bulk_modulus_bounds_GPa": [114, 124], "shear_modulus_bounds_GPa": [52.4, 63.2], "universal_anisotropy_index": 1.1, "bulk_over_shear_modulus": 2.06, "young_moduli_along_x_y_z_GPa": [101, 101, 134], "linear_compressibilities_along_x_y_z_per_TPa": [4.15, 4.15, 0.49], "longitudinal_sound_speed_km_per_s": 6.35, "transverse_sound_speed_km_per_s": 3.45, "mean_sound_speed_km_per_s": 3.85, "debye_temperature_K": 468, "minimum_lattice_thermal_conductivity_W_per_m_K": 1.2}, "measured": ["Measured: density 4.93 g/cm³ (single crystal, X-ray density, X-ray diffraction).", "Measured: density 4.87 g/cm³ (single crystal, directly measured density)."], "ground_state": {"method": "r²SCAN", "program": "dft", "energy_above_hull_meV_per_atom": 0, "magnetic_order": "none"}, "run_times": {"this_property": ["r²SCAN relaxation in a fixed cell for the elastic constants, 3 runs (36 atoms, 50 k-points, 6 steps): 44 to 67 s each on 16 vCPUs, summing to 2.7 min.", "r²SCAN relaxation in a fixed cell for the elastic constants (36 atoms, 50 k-points, 6 steps): 6 s on one H100 GPU.", "r²SCAN relaxation in a fixed cell for the elastic constants (36 atoms, 50 k-points, 1 step): 42 s on 4 vCPUs (Intel Xeon Platinum 8488C).", "Together these used 46 vCPU-minutes and 6 s of an H100."]}}